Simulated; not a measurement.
{"formula": "Ni2BiS", "space_group": "Pmma", "property": "relaxed structure and formation energy", "method": {"name": "r²SCAN+rVV10", "program": "dft", "known_error": "On layered crystals in our tests, it missed measured formation enthalpies by 0.08 eV per atom and volumes by 1.9% on average. Its competing phases and elements may have used any of our builds. Put on one zero, their energies agreed within 0.13 meV per atom in nine of ten, but about one magnetic run in fifty ended in another state."}, "notes": ["A learned potential took the relaxation's first steps, and DFT finished it. No distortion of lower symmetry was looked for, except any that an order of spins or orbitals brings, so the crystal may be unstable against one.", "The values with spin–orbit coupling rest on a further run, with no atom moved. All the others leave it out. In our tests on four compounds of Pb, formation energies lay 0.12 eV per atom below measured enthalpies on average without the coupling, and 0.03 below with it.", "The hull is built from a list of measured and predicted phases of these elements, in the same method. Most of those were relaxed by a learned potential and then loosely by DFT, which in a few left the potential's cell as it was.", "In our tests the cohesive energies of 22 transition metals missed by 0.4 eV per atom on average, and a compound carries its elements' errors in proportion.", "Without spin–orbit coupling, which lowers free atoms of Tl, Pb, Bi and Po, the cohesive energy is too high.", "The states at the Fermi level are averaged over about 0.1 eV.", "A label such as Ni1 counts that element's sites, in the structure's order.", "Our list of phases has no other structure of this formula, so none was compared."], "caution": "Some of these results are doubtful; see the notes after them.", "structure": {"cell": {"a": 5.399, "b": 3.942, "c": 6.594}, "sites": [["Ni", "2a", 0, 0, 0], ["Ni", "2f", 0.25, 0.5, 0.1301], ["Bi", "2f", 0.25, 0.5, 0.7432], ["S", "2e", 0.25, 0, 0.2691]], "relaxed_in": "r²SCAN+rVV10", "before_relaxation": {"source": "a calculated one from the Alexandria database", "space_group": "Pmma", "cell": {"a": 5.47, "b": 3.994, "c": 6.757}, "sites": [["Ni", "2a", 0, 0, 0], ["Ni", "2f", 0.25, 0.5, 0.1287], ["Bi", "2f", 0.25, 0.5, 0.745], ["S", "2e", 0.25, 0, 0.2639]]}}, "values": {"formation_energy_eV_per_atom": -0.248, "energy_above_hull_meV_per_atom": 48, "cohesive_energy_eV_per_atom": 4.11, "band_gap_eV": 0.0, "states_at_fermi_level_per_eV_per_atom": 0.54, "unenhanced_sommerfeld_coefficient_mJ_per_K2_per_mol_of_atoms": 1.26, "density_g_per_cm3": 8.48, "volume_Å3_per_atom": 17.55, "magnetic_order": "none", "formation_energy_with_spin_orbit_eV_per_atom": -0.225, "band_gap_with_spin_orbit_eV": 0.0, "states_at_fermi_level_with_spin_orbit_per_eV_per_atom": 0.51, "dimensions_of_bonding": 2, "is_polar": false, "nearest_neighbours_Å": {"Ni–S": 2.17, "Ni–Bi": 2.55}, "neighbours": {"Ni1": "2 S at 2.23 Å (180° apart), 6 Ni (4 at 2.54 and 2 at 2.70 Å) and 4 Bi at 2.93 Å", "Ni2": "2 S at 2.17 Å (130° apart), 4 Ni at 2.54 Å and 3 Bi (1 at 2.55 and 2 at 2.83 Å)", "Bi": "7 Ni (1 at 2.55, 2 at 2.83 and 4 at 2.93 Å) and 4 S at 3.34 Å [2 more S at 3.70 Å]", "S": "4 Ni (2 at 2.17 and 2 at 2.23 Å) and 4 Bi at 3.34 Å"}, "shortest_distances_of_other_pairs_Å": {"Bi–Bi": 3.94}, "lowest_mixture_of_other_formulas": [{"formula": "Ni3Bi2S2", "space_group": "I2_13", "share_of_atoms": 0.875, "formation_energy_eV_per_atom": -0.338, "structure_is_from": "the Materials Project"}, {"formula": "Ni", "share_of_atoms": 0.125}], "energy_above_that_mixture_meV_per_atom": 48}, "notes_on_the_results": {"notes": ["In a separate calculation of its elastic constants at 0 K, a strain lowered the structure's energy, so it came out mechanically unstable. These values are for it undistorted.", "Through its 4 S, Bi shares edges with 4 Bi, and corners with 4 Bi (Bi–S–Bi 177°). That count leaves out Ni.", "The strongest bonds, judged by their lengths, form layers, and the shortest contact between those is Bi–S at 3.70 Å.", "The formation energy is relative to ferromagnetic fcc Ni, rhombohedral Bi and orthorhombic S₈.", "The relaxed crystal is itself among the listed phases, one from Alexandria.", "No lower state came from starting with parallel or opposed spins."]}, "run_times": {"relaxation_and_ground_state": ["The learned potential PET-OMat, first guess at the structure, which DFT may not use (8 atoms): 9 s on 4 vCPUs (AMD EPYC).", "r²SCAN+rVV10 single point, 7 runs (8 atoms): from 10 s (240 k-points, light settings) to 21 s (224 k-points, spin-polarised, light settings) on 4 vCPUs (AMD EPYC), summing to 1.8 min.", "r²SCAN+rVV10 single point, 4 runs (spin-polarised, light settings): from 7 s (16 atoms, 112 k-points) to 15 s (16 atoms, 120 k-points) on 16 vCPUs (AMD EPYC), summing to 49 s.", "r²SCAN+rVV10 relaxation, 2 runs (8 atoms): 12 s (280 k-points, 7 steps) and 16 s (630 k-points, 6 steps) on 16 vCPUs (AMD EPYC).", "r²SCAN+rVV10 single point with band energies (8 atoms, 320 k-points, bands at 290 k-points): 13 s on 16 vCPUs (AMD EPYC).", "r²SCAN+rVV10 single point with density of states (8 atoms, 180 k-points, 1,440-point k-mesh for the density of states): 9 s on 16 vCPUs (AMD EPYC).", "r²SCAN+rVV10+SOC single point with density of states (8 atoms, 180 k-points, 1,440-point k-mesh for the density of states): 39 s on 16 vCPUs (AMD EPYC).", "Together these used 44 vCPU-minutes."]}}